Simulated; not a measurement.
{"formula": "CaV3Sb4", "space_group": "Fmmm", "property": "dilute substitutional solute", "of": {"solute": "Co"}, "method": {"name": "r²SCAN supercell, relaxed in a fixed cell and corrected for its strain", "program": "dft", "known_error": "In pure non-magnetic metals, plain r²SCAN missed 22 measured heats of solution by 0.13 eV on average and up to 0.5, 32 changes of volume by 0.6 Å³ and up to 3.8, with transition metals' the worst, and 18 bindings with a vacancy by 0.07 eV and up to 0.2, and all three heats at saturation were 0.3 to 0.7 eV too high; no compound was checked; no magnet was checked in this functional."}, "notes": ["One atom of Co took the place of one of V or Sb or Ca in an antiferromagnetic supercell of 64 atoms that repeats every 11.3 Å, and the atoms were relaxed in the fixed cell. Each of six unlike sites was calculated.", "An element's sites are numbered in the order in which the structure lists them.", "The values leave out spin–orbit coupling.", "The remaining notes are on the crystal's structure and ground state.", "r²SCAN can give a metal moments that are too large, or that the real one lacks, and can choose the wrong order.", "r²SCAN's large moments on V made several metals' volumes over 5% too large in our tests."], "caution": "Some of these results are doubtful; see the notes after them.", "structure": {"cell": {"a": 5.673, "b": 10.084, "c": 24.122}, "sites": [["Ca", "8i", 0, 0, 0.1954], ["V", "8i", 0, 0, 0.4127], ["V", "16j", 0.25, 0.25, 0.0928], ["Sb", "8h", 0, 0.328, 0], ["Sb", "8i", 0, 0, 0.0645], ["Sb", "16m", 0, 0.156, 0.3179]], "relaxed_in": "r²SCAN", "starting_structure": "a calculated one from the Open Quantum Materials Database"}, "values": {"replaces": "V", "site": ["V", "8i", 0, 0, 0.4127], "heat_of_solution_from_its_element_eV": 0.33, "chemical_potential_of_the_replaced_atom_for_that_heat_from_its_element_eV": -0.47, "heat_of_solution_at_saturation_eV": 0.56, "change_of_volume_Å3_per_solute_atom": -2.2, "solute_moment_μB": 1.6}, "ground_state": {"method": "r²SCAN", "program": "dft", "energy_above_hull_meV_per_atom": 56, "magnetic_order": "antiferromagnetic"}, "notes_on_the_results": {"notes": ["Those differ slightly, which adds to the error of any difference between the runs, and can by itself fail a check.", "Its heat of solution on V1 is 0.33 eV, counted from ferromagnetic fcc Co (space group Fm-3m, lower in r²SCAN than its usual form). By these energies the host lies above a mixture of other phases, and so can't grow in equilibrium. The conditions that those would set stand in for its growth, and of them the one that favours the solute most is taken, with a chemical potential, counted from the element at 0 K, of −0.47 eV for V, in equilibrium with solid VSb from the Materials Project and solid V₃Sb₄ from Alexandria. The heat would be 0.45 eV on V2, 1.02 eV on Sb1, 1.33 eV on Ca, 1.42 eV on Sb3 and 2.37 eV on Sb2, in the growth that favours each. So those differences needn't be site preferences. The Co prefers the site of V1 to that of Sb1 by 0.89 eV where the host is grown poorest in V or Ca, and the site of V1 to that of Sb1 by 0.51 eV where it is poorest in Sb. At saturation the heat on V1 is 0.56 eV, with chemical potentials, counted from the elements at 0 K, of −0.19 eV for Co and −0.42 eV for V, in equilibrium with solid VSb from the Materials Project, solid CoSb₃ from the Materials Project and solid V₄Co₅Sb₅ from OQMD. That heat depends on how stable solid V₄Co₅Sb₅ really is, for which only a predicted structure was used. The higher the heat at saturation, the less dissolves. The host lies 56 meV per atom above its competing phases of other formulas, and is taken as level with them for the chemical potentials, which is a convention: setting them by the host and some of those phases could move a heat by many times that much. r²SCAN puts the magnetic metal Co too low in energy beside many of its compounds, so a heat that is counted from it may be some tenths of an eV too high, above all where the solute loses its moment.", "With the Co on V1, relaxing moves the nearest atoms: 6 Sb by between 0.08 Å inwards and 0.07 Å outwards; 4 V by 0.02 Å inwards on average. The Co ends 0.26 Å off the site, and as nearest neighbours has 6 Sb at 2.65 to 3.26 Å and 4 V at 2.71 to 3.07 Å. By the cell's stress and the host's bulk modulus, each atom of Co would shrink the crystal by 2.2 Å³, or 10% of a mean atom's volume. The Co has a moment of 1.59 μB. A real solute's may fluctuate or be screened, which this calculation can't show, and its size and heat depend on it. The cell has a net moment of 3.58 μB, along the solute's.", "On V2 the Co would change the volume by −2.1 Å³, has a moment of 1.71 μB, and has 6 Sb at 2.67 to 3.04 Å and 4 V at 2.79 to 2.94 Å. On Sb1 it would change the volume by −15.6 Å³, has a moment of 1.98 μB, and has 6 V at 2.68 to 2.73 Å and 2 Sb at 2.97 to 3.01 Å. On Ca it would change the volume by −1.9 Å³, ends 1.42 Å off the site, has a moment of 1.64 μB, and has 3 Sb at 2.47 to 2.58 Å and 3 V at 2.53 to 2.93 Å. On Sb3 it would change the volume by −7.1 Å³, has a moment of 1.89 μB, and has 3 V at 2.43 to 2.53 Å, 3 Sb at 2.93 to 3.01 Å and 2 Ca at 3.42 to 3.46 Å.", "No site between the atoms was calculated. Each cell was relaxed again after the Co had been pushed 0.3 Å off its place, so that no symmetry could hold it. That gained no more than 0.02 eV. A lower form may still have been missed. Zero-point motion and the entropy of vibrations are left out.", "The remaining notes are on the crystal's structure and ground state.", "In its magnetic order, a distortion shifts atoms by up to 0.09 Å, which is averaged out in the structure that is given."]}, "run_times": {"this_property": ["Choice of a supercell: 2 s on 16 vCPUs (Intel Xeon).", "r²SCAN single point, 21 runs (spin-polarised): from 88 s (64 atoms, 18 k-points) to 34 min (64 atoms, 108 k-points) on 16 vCPUs, summing to 2.0 h.", "r²SCAN relaxation in a fixed cell, 17 runs (64 atoms, 18 k-points, spin-polarised): from 2.8 min (5 steps) to 13 min (10 steps) on 16 vCPUs, summing to 1.7 h.", "r²SCAN relaxation in a fixed cell, with its SCF unconverged (64 atoms, 18 k-points, spin-polarised, 1 step): 1.8 h on 16 vCPUs (Intel Xeon).", "r²SCAN relaxation in a fixed cell (64 atoms, 18 k-points, spin-polarised, 13 steps): 6.5 h on 32 vCPUs (Intel Xeon).", "Together these used 295 vCPU-hours.", "Its runs, timed or not, include those on the perfect crystal, but not any shared ones behind its elements' energies and its competing phases."]}}